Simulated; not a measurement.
{"formula": "Ca3SnCl8", "space_group": "R-3m", "property": "spin–orbit splittings at the band edges", "method": {"name": "r²SCAN with spin–orbit coupling", "program": "dft", "known_error": "In our tests on 11 semiconductors with no atom heavier than tellurium, r²SCAN's split-off energies were typically 5% under the measured ones (in Carrier and Wei, arXiv:cond-mat/0403409), while its gaps are usually too narrow, and its spin splittings have had only one test against measurement (Sakano et al., arXiv:1205.3005)."}, "notes": ["The bands, and so the gap, were made self-consistent with spin–orbit coupling, with no atom moved.", "The crystal has an inversion, which with time reversal keeps every level twofold, so no band's spins are split.", "Coordinates of k are in the reciprocal axes of the conventional cell.", "The remaining notes are on the crystal's structure and ground state.", "The gap of a halide in r²SCAN+rVV10 is typically 25 to 35% too narrow, by our tests."], "values": {"r²SCAN_gap_without_the_coupling_eV": 3.8, "r²SCAN_gap_with_the_coupling_eV": 3.72, "valence_top_at": "zone-boundary point k = (0, 0.5, 1)", "conduction_bottom_at": "Γ", "valence_spin_splitting_meV": 0, "valence_spin_splitting_coefficient_α_eV_Å": 0, "conduction_spin_splitting_meV": 0, "conduction_spin_splitting_coefficient_α_eV_Å": 0}, "structure": {"cell": {"a": 8.319, "c": 16.659}, "sites": [["Ca", "9d", 0.5, 0, 0.5], ["Sn", "3b", 0, 0, 0.5], ["Cl", "6c", 0, 0, 0.2492], ["Cl", "18h", 0.1615, 0.8385, 0.0835]], "relaxed_in": "r²SCAN+rVV10", "starting_structure": "a calculated one from the Alexandria database"}, "ground_state": {"method": "r²SCAN+rVV10", "program": "dft", "energy_above_hull_meV_per_atom": 41, "magnetic_order": "none"}, "notes_on_the_results": {"notes": ["Without the coupling, neither edge is a threefold level that lies clear of the other bands, so no split-off energy is given."]}, "run_times": {"this_property": ["r²SCAN single point, 2 runs (12 atoms): 9 s (3×3×3 k-mesh) and 19 s (5×5×5 k-mesh) on 4 vCPUs (Intel Xeon).", "r²SCAN single point with band energies, 2 runs (12 atoms, 3×3×3 k-mesh): 23 s (bands at 35 k-points) and 26 s (bands at 43 k-points) on 4 vCPUs (Intel Xeon).", "r²SCAN+SOC single point with band energies (12 atoms, 3×3×3 k-mesh, with a search for the band edges over many further k-points): 7 s on 16 vCPUs (Intel Xeon).", "Together these used 7.0 vCPU-minutes."]}}